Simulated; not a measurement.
{"formula": "La2Ir3Si", "space_group": "R-3m", "property": "relaxed structure and formation energy", "method": {"name": "r²SCAN", "program": "our DFT code", "known_error": "On alloys and other crystals with few anions or none in our tests, it missed measured formation enthalpies by 0.05 eV per atom and volumes by 1.5% on average. Its competing phases and elements may have used any of our builds. Put on one zero, their energies agreed within 0.13 meV per atom in nine of ten, but about one magnetic run in fifty ended in another state."}, "notes": ["A learned potential took the relaxation's first steps, and DFT finished it. No distortion of lower symmetry was looked for, except any that an order of spins or orbitals brings, so the crystal may be unstable against one.", "The values with spin–orbit coupling rest on a further run, with no atom moved. All the others leave it out. In our tests on six compounds, our DFT code and VASP differed by 0.01 eV per atom on average in the coupling's effect on the formation energy.", "The hull is built from a list of measured and predicted phases of these elements, in the same method. Most of those were relaxed by a learned potential and then loosely by DFT, which in a few left the potential's cell as it was.", "In our tests the cohesive energies of 22 transition metals missed by 0.4 eV per atom on average, and a compound carries its elements' errors in proportion.", "The states at the Fermi level are averaged over about 0.1 eV.", "The formation energy is relative to double hcp La, fcc Ir and diamond Si.", "Our list of phases has no other structure of this formula, so none was compared."], "values": {"formation_energy_eV_per_atom": -0.874, "energy_above_hull_meV_per_atom": 109, "cohesive_energy_eV_per_atom": 6.52, "band_gap_eV": 0.0, "states_at_fermi_level_per_eV_per_atom": 0.54, "unenhanced_sommerfeld_coefficient_mJ_per_K2_per_mol_of_atoms": 1.28, "density_g_per_cm3": 13.06, "volume_Å3_per_atom": 18.7, "magnetic_order": "none", "formation_energy_with_spin_orbit_eV_per_atom": -0.855, "band_gap_with_spin_orbit_eV": 0.0, "states_at_fermi_level_with_spin_orbit_per_eV_per_atom": 0.6, "dimensions_of_bonding": 3, "is_polar": false, "nearest_neighbours_Å": {"Ir–Si": 2.59, "La–Ir": 2.97}, "neighbours": {"La": "9 Ir (3 at 2.97 and 6 at 3.23 Å), 4 La (1 at 3.05 and 3 at 3.42 Å) and 3 Si at 3.32 Å", "Ir": "2 Si at 2.59 Å, 4 Ir at 2.84 Å and 6 La (2 at 2.97 and 4 at 3.23 Å)", "Si": "6 Ir at 2.59 Å and 6 La at 3.32 Å [icosahedron]"}, "lowest_mixture_of_other_formulas": [{"formula": "LaIr2Si", "space_group": "I4_1/amd", "share_of_atoms": 0.667, "formation_energy_eV_per_atom": -1.075, "structure_is_by_analogy": true}, {"formula": "LaIr", "space_group": "P6_3/mmc", "share_of_atoms": 0.333, "formation_energy_eV_per_atom": -0.8, "structure_is_from": "Alexandria"}], "energy_above_that_mixture_meV_per_atom": 109}, "structure": {"cell": {"a": 5.688, "c": 12.014}, "sites": [["La", "6c", 0, 0, 0.373], ["Ir", "9d", 0.5, 0, 0.5], ["Si", "3a", 0, 0, 0]], "relaxed_in": "r²SCAN", "before_relaxation": {"source": "a calculated one from the Alexandria database", "space_group": "R-3m", "cell": {"a": 5.691, "c": 12.127}, "sites": [["La", "6c", 0, 0, 0.3743], ["Ir", "9d", 0.5, 0, 0.5], ["Si", "3a", 0, 0, 0]]}}, "notes_on_the_results": {"notes": ["No lower state came from starting with parallel spins."]}, "run_times": {"relaxation_and_ground_state": ["The learned potential PET-MAD, first guess at the structure, which DFT may not use (6 atoms): 15 s on 4 vCPUs (AMD EPYC).", "Our DFT code, r²SCAN single point, 5 runs (6 atoms): from 6 s (7×7×7 k-mesh, light settings) to 13 s (784 k-points) on 4 vCPUs (AMD EPYC), summing to 47 s.", "Our DFT code, r²SCAN relaxation (6 atoms, 7×7×7 k-mesh, 5 steps): 14 s on 4 vCPUs (AMD EPYC).", "Our DFT code, r²SCAN single point with band energies (6 atoms, 500 k-points, bands at 247 k-points): 37 s on 4 vCPUs (Intel Xeon).", "Our DFT code, r²SCAN single point with density of states (6 atoms, 175 k-points, 1,400-point k-mesh for the density of states): 9 s on 4 vCPUs (AMD EPYC).", "Our DFT code, r²SCAN+SOC single point with density of states (6 atoms, 175 k-points, 1,400-point k-mesh for the density of states): 17 s on 16 vCPUs (AMD EPYC).", "Together these used 13 vCPU-minutes."]}}